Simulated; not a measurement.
{"material": "amorphous Ga₅₂Zn₂₇Sn₁₆In₅ oxide", "family": "amorphous oxide semiconductors", "design": {"base": "Ga", "second": "Zn", "second_percent": 27, "third": "In", "third_percent": 5, "fourth": "Sn", "fourth_percent": 16}, "nominal_atomic_percent": {"Ga": 21.27, "In": 2.04, "O": 59.1, "Sn": 6.54, "Zn": 11.04}, "method": "One cell of this glass, which learned potentials quenched from the melt and DFT then relaxed. One cell's values scatter about the glass's. Springs kept the hot anions from pairing. So fast a quench leaves more disorder than a real glass has, and the composition may really crystallise or unmix. VASP then calculated the cells in r²SCAN+rVV10 at one k-point, without spin. A cell counts as relaxed if no force is over 0.15 eV/Å. A learned potential proposes how the ions follow a strain or a field, and directions in which it slides are pinned. That can leave one cell's modulus a fifth too high. The moduli are Voigt's averages, an upper bound. Neighbours are counted within 1.32 times the cation's usual distance to its three nearest anions, and their means are over the cations. The mean bond length averages each kind of bond's median. The formation energy is from the elements' crystals and molecules, whose runs had their own cutoff and k-meshes, with no correction. The electrons' responses are plain r²SCAN's. The spectrum is of independent electrons on a finer mesh, with the empty bands raised by HSE06's shift. Tauc's line is fitted where α is 30,000 to 200,000 per cm, and no gap is given where it ends well below the cells' lowest transitions. The index is at 633 nm, from ε∞ in a finite field, with that spectrum's dispersion.", "check_against_measurements": {"summary": "Against measurements on dense films and bulk glasses of oxides and oxynitrides, this method's mean error, and its root-mean-square error in a change, were: density 1% low and 5% (45 cases); Young's modulus 18% low and 21% (29 cases); index 1% high and 3% (34 cases); dielectric constant κ 3% low and 37% (76 cases); Tauc gap 13% low and 23% (31 cases, and 1 with no value). Over amorphous materials of all sorts, they were 1% high and 2% for 50 bond lengths, and 1% high and 13% for 53 coordination numbers. No formation energy or thermal conductivity was compared.", "properties": {"density": {"bar": "met", "least_change_taken_as_resolved": "12%"}, "Young's modulus": {"bar": "missed, with an error in a change of 21% (23% among films), against a bar of 11% and 64% for predicting no change", "least_change_taken_as_resolved": "26%"}, "refractive index": {"bar": "missed, with an error in a change of 4.1% among films, against a bar of 3.5% and 19% for predicting no change", "least_change_taken_as_resolved": "7%"}, "dielectric constant κ": {"bar": "missed, with an error in a change of 37% (45% among films), against a bar of 15% and 90% for predicting no change", "least_change_taken_as_resolved": "57%"}, "mean bond length": {"bar": "missed, with an error in a change of 2.7% among films, against a bar of 2% and 22% for predicting no change", "least_change_taken_as_resolved": "4%"}, "mean coordination number": {"bar": "missed, with an error in a change of 13% (15% among films), against a bar of 10% and 69% for predicting no change", "least_change_taken_as_resolved": "17%"}}}, "atoms_in_the_cell": {"Ga": 22, "In": 2, "O": 61, "Sn": 7, "Zn": 11}, "density_g_per_cm3": 5.677, "mean_coordination": 4.714, "mean_bond_length_angstrom": 1.961, "formation_energy_ev_per_atom": -1.852, "failures": ["It gave no elastic constants. They came out unstable, which this method's noise can cause."], "structure_from_the_learned_potential": {"cubic_cell_side_angstrom": 10.833, "positions_angstrom": {"Ga": [[7.362, 4.215, 7.346], [9.666, 2.868, 2.336], [7.119, 6.194, 2.035], [1.071, 4.573, 3.699], [5.406, 9.992, 5.072], [0.179, 10.507, 6.597], [10.703, 10.297, 3.228], [8.651, 0.824, 10.347], [1.738, 1.428, 2.1], [2.214, 5.925, 0.464], [4.747, 7.309, 3.823], [3.923, 2.547, 3.628], [8.183, 9.169, 1.672], [4.586, 3.057, 6.747], [2.137, 9.193, 0.902], [3.391, 5.923, 6.026], [1.423, 4.207, 7.322], [10.512, 6.288, 9.002], [4.615, 5.689, 9.043], [8.905, 8.507, 7.469], [8.83, 6.069, 4.922], [4.891, 7.971, 0.661]], "In": [[5.386, 1.051, 9.778], [2.404, 9.521, 4.393]], "O": [[0.323, 8.37, 1.306], [5.357, 6.771, 2.125], [7.271, 7.778, 7.934], [4.219, 6.772, 7.555], [3.362, 4.373, 7.323], [9.236, 10.299, 7.127], [6.069, 0.189, 3.761], [3.656, 1.097, 2.54], [0.874, 8.805, 6.999], [0.512, 8.715, 4.177], [10.674, 1.27, 2.256], [9.45, 7.456, 6.018], [9.862, 4.564, 1.509], [3.321, 5.017, 10.179], [5.56, 8.134, 5.335], [6.445, 10.096, 6.626], [0.647, 0.337, 4.902], [2.084, 2.943, 3.315], [5.457, 1.62, 7.575], [0.493, 6.139, 10.644], [8.929, 5.331, 9.148], [9.832, 8.001, 8.988], [6.374, 9.045, 1.468], [7.122, 4.813, 0.87], [4.127, 8.998, 3.261], [4.128, 9.545, 8.319], [8.868, 10.027, 3.168], [7.387, 5.886, 3.837], [7.921, 2.559, 2.887], [5.318, 3.442, 2.913], [1.449, 9.949, 10.097], [6.097, 3.778, 6.048], [8.992, 10.062, 0.312], [5.536, 7.11, 9.991], [7.272, 0.335, 9.169], [0.757, 5.973, 7.559], [0.312, 2.902, 6.516], [1.555, 5.626, 2.209], [1.899, 2.121, 0.428], [10.218, 1.086, 9.381], [8.304, 1.493, 5.516], [5.277, 2.973, 10.634], [1.66, 5.156, 5.385], [4.018, 9.779, 0.546], [10.436, 6.181, 3.923], [8.217, 2.685, 7.98], [3.503, 2.369, 5.415], [6.236, 4.94, 8.58], [6.251, 0.88, 0.968], [1.652, 10.333, 2.375], [1.554, 0.438, 7.618], [8.583, 7.298, 1.589], [3.011, 7.551, 0.631], [2.647, 7.545, 5.351], [10.444, 3.46, 3.926], [4.433, 5.653, 4.549], [8.423, 2.452, 0.321], [8.684, 4.742, 6.161], [3.724, 10.482, 5.617], [1.026, 3.296, 8.955], [3.398, 1.467, 9.156]], "Sn": [[10.519, 6.502, 1.797], [6.572, 2.89, 1.357], [7.511, 0.874, 7.222], [0.652, 7.234, 5.644], [5.462, 8.375, 7.411], [1.386, 1.238, 9.507], [5.063, 10.533, 2.084]], "Zn": [[6.06, 4.553, 4.325], [1.471, 2.096, 5.175], [10.473, 9.111, 10.407], [3.38, 3.117, 10.496], [3.678, 0.472, 7.355], [8.835, 4.303, 10.727], [7.904, 0.814, 3.772], [9.424, 3.048, 5.486], [10.081, 2.785, 8.329], [2.209, 9.236, 8.33], [7.308, 6.427, 9.396]]}}, "structure_relaxed_by_dft": {"cubic_cell_side_angstrom": 10.786, "positions_angstrom": {"Ga": [[7.364, 4.224, 7.349], [9.601, 2.851, 2.278], [7.079, 6.14, 1.995], [1.07, 4.554, 3.692], [5.394, 9.9, 5.084], [0.161, 10.477, 6.562], [10.64, 10.276, 3.202], [8.569, 0.819, 10.32], [1.745, 1.437, 2.096], [2.239, 5.928, 0.484], [4.717, 7.232, 3.8], [3.923, 2.544, 3.655], [8.153, 9.128, 1.679], [4.618, 3.069, 6.778], [2.121, 9.201, 0.874], [3.386, 5.883, 5.979], [1.414, 4.203, 7.26], [10.466, 6.27, 8.948], [4.517, 5.661, 8.93], [8.82, 8.492, 7.43], [8.788, 6.058, 4.905], [4.895, 7.945, 0.642]], "In": [[5.201, 0.704, 9.812], [2.386, 9.464, 4.337]], "O": [[0.317, 8.367, 1.293], [5.3, 6.69, 2.082], [7.233, 7.676, 7.877], [4.08, 6.837, 7.519], [3.397, 4.386, 7.378], [9.183, 10.278, 7.122], [6.027, 0.211, 3.813], [3.665, 1.092, 2.554], [0.936, 8.79, 6.932], [0.478, 8.678, 4.124], [10.623, 1.251, 2.229], [9.397, 7.466, 5.973], [9.813, 4.585, 1.495], [3.363, 4.993, 10.204], [5.518, 8.045, 5.337], [6.453, 10.005, 6.622], [0.647, 0.336, 4.861], [2.087, 2.928, 3.32], [5.422, 1.571, 7.539], [0.52, 6.144, 10.586], [8.873, 5.301, 9.071], [9.784, 7.982, 8.933], [6.341, 8.96, 1.496], [7.058, 4.774, 0.799], [4.117, 8.943, 3.209], [4.179, 9.623, 8.371], [8.799, 9.993, 3.185], [7.361, 5.858, 3.802], [7.861, 2.604, 2.919], [5.283, 3.432, 2.852], [1.452, 9.945, 10.035], [6.126, 3.747, 6.026], [8.963, 10.018, 0.327], [5.472, 7.146, 9.862], [7.189, 0.282, 9.168], [0.748, 5.983, 7.482], [0.284, 2.877, 6.484], [1.577, 5.634, 2.22], [1.895, 2.143, 0.43], [10.149, 1.087, 9.342], [8.239, 1.492, 5.531], [5.276, 2.726, 10.555], [1.712, 5.033, 5.396], [4.081, 9.869, 0.459], [10.427, 6.141, 3.933], [8.144, 2.673, 8.024], [3.499, 2.353, 5.458], [6.152, 4.913, 8.534], [6.374, 0.797, 1.046], [1.675, 10.298, 2.358], [1.525, 0.473, 7.569], [8.551, 7.257, 1.578], [3.018, 7.589, 0.616], [2.62, 7.453, 5.189], [10.395, 3.431, 3.88], [4.454, 5.56, 4.534], [8.465, 2.45, 0.392], [8.688, 4.736, 6.158], [3.692, 10.355, 5.619], [0.99, 3.337, 8.913], [3.345, 1.502, 9.077]], "Sn": [[10.491, 6.5, 1.789], [6.541, 2.832, 1.323], [7.423, 0.89, 7.237], [0.64, 7.23, 5.61], [5.432, 8.352, 7.447], [1.355, 1.29, 9.459], [5.077, 10.492, 2.118]], "Zn": [[6.104, 4.46, 4.282], [1.457, 2.087, 5.156], [10.432, 9.105, 10.328], [3.423, 3.086, 10.436], [3.61, 0.572, 7.244], [8.806, 4.29, 10.657], [7.856, 0.841, 3.775], [9.358, 3.03, 5.424], [10.019, 2.767, 8.247], [2.245, 9.272, 8.278], [7.239, 6.374, 9.381]]}}, "run_times": ["melt and quench on the learned potential PET-MAD-S 1.6 (with VASP's single points, to correct its pressure), 6 runs (98 to 103 atoms): 1,892 to 3,984 s each on 16 vCPUs (AMD EPYC, Intel Xeon).", "r²SCAN+rVV10 relaxation in VASP, 6 runs (98 to 103 atoms): 971 to 4,766 s each on 16 vCPUs (AMD EPYC, Intel Xeon).", "r²SCAN response to a field in VASP, 4 runs (98 to 103 atoms): 2,582 to 3,256 s each on 16 vCPUs (AMD EPYC).", "r²SCAN+rVV10 force constants in VASP, 4 runs (98 to 103 atoms): 1,568 to 2,178 s each on 16 vCPUs (AMD EPYC, Intel Xeon).", "r²SCAN+rVV10 elastic constants in VASP, 5 runs (98 to 103 atoms): 2,675 to 3,911 s each on 16 vCPUs (AMD EPYC, Intel Xeon).", "HSE06 levels in VASP, 4 runs (98 to 103 atoms): 287 to 461 s each on 16 vCPUs (AMD EPYC, Intel Xeon).", "r²SCAN optical spectrum in VASP, 4 runs (98 to 103 atoms): 1,800 to 7,008 s each on 16 vCPUs (AMD EPYC, Intel Xeon).", "r²SCAN+rVV10 elastic constants in VASP, with no result: 3,297 s on 16 vCPUs (Intel Xeon)."]}